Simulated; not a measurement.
{"formula": "SrAs2O6", "space_group": "P6_3/mcm", "property": "spin–orbit splittings at the band edges", "method": {"name": "r²SCAN with spin–orbit coupling", "program": "dft", "known_error": "In our tests on 11 semiconductors with no atom heavier than tellurium, r²SCAN's split-off energies were typically 5% under the measured ones (in Carrier and Wei, arXiv:cond-mat/0403409), while its gaps are usually too narrow, and its spin splittings have had only one test against measurement (Sakano et al., arXiv:1205.3005)."}, "notes": ["The bands, and so the gap, were made self-consistent with spin–orbit coupling, with no atom moved.", "The crystal has an inversion, which with time reversal keeps every level twofold, so no band's spins are split.", "The remaining notes are on the crystal's structure and ground state.", "The gap in r²SCAN is typically 20 to 30% too narrow, by our tests."], "values": {"r²SCAN_gap_without_the_coupling_eV": 4.39, "r²SCAN_gap_with_the_coupling_eV": 4.39, "valence_top_at": "K", "conduction_bottom_at": "Γ", "valence_spin_splitting_meV": 0, "valence_spin_splitting_coefficient_α_eV_Å": 0, "conduction_spin_splitting_meV": 0, "conduction_spin_splitting_coefficient_α_eV_Å": 0}, "structure": {"cell": {"a": 4.868, "c": 10.926}, "sites": [["Sr", "2a", 0, 0, 0.25], ["As", "4d", "1/3", "2/3", 0], ["O", "12k", 0.3826, 0, 0.0949]], "relaxed_in": "r²SCAN", "starting_structure": "a calculated one from the Materials Project"}, "ground_state": {"method": "r²SCAN", "program": "dft", "energy_above_hull_meV_per_atom": 0, "magnetic_order": "none"}, "notes_on_the_results": {"notes": ["Without the coupling, neither edge is a threefold level that lies clear of the other bands, so no split-off energy is given."]}, "run_times": {"this_property": ["r²SCAN+SOC single point with band energies (18 atoms, 75 k-points, with a search for the band edges over many further k-points): 11 s on 16 vCPUs (AMD EPYC)."]}}